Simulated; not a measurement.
{"property": "capture of carriers at a defect's level", "host": "wurtzite AlN", "formula": "AlN", "space_group": "P6_3mc", "defect": "Ca on a site of Al next to Zn on a site of Al", "symbol": "Ca_Al–Zn_Al", "level": "(-1/-2)", "series": ["Capture at the levels of Ca_Al–Zn_Al in wurtzite AlN", "Capture at the (-1/-2) level of Ca_Al in wurtzite AlN, alone and with a neighbouring defect", "Capture at the (-1/-2) level of Zn_Al in wurtzite AlN, alone and with a neighbouring defect"], "method": "Every value is calculated by DFT, and not measured, in our plane-wave PAW DFT code. Each is under its method's name: the screened hybrid HSE06; DD-r²SCAN, which is r²SCAN with a share of 1/ε∞ = 0.236 of unscreened exact exchange; the middle-range hybrid HISS; or plain r²SCAN, whose gap is too narrow. The cell has 160 sites, on r²SCAN's lattice, with one mean-value k-point and smooth cutoffs centred on 480 eV (HSE06 and HISS) and 510 eV (DD-r²SCAN and r²SCAN). Each charge's start came from a search of many sites, shapes and spins in r²SCAN and HSE06, on an earlier build. HSE06 relaxed those starts. To find two states that a downhill path joins, one charge's structure is then given the other charge and relaxed. Each method relaxed both states at those spins, and followed each along the line through the minima, with closed shells kept unpolarised. Lower electronic states were searched for at both minima's structures, and not at the other points. The points take a looser SCF tolerance than the default, which moved a test's energy by under 0.2 meV. Where the carrier leaves its orbital on the defect, the difference of the two curves is extended as a straight line. Levels have Kumagai and Oba's correction (Phys. Rev. B 89, 195205), and count from that method's own band edges. The ions beyond the cell are added, as a second vibration that a point charge displaces, to the relaxation energies, Huang–Rhys factors, light, barriers and cross-sections. Cross-sections follow Alkauskas, Yan and Van de Walle (Phys. Rev. B 90, 075202), on each method's anharmonic curves. All take HSE06's electron–phonon coupling with the bands within 26 meV of the edge, uncorrected for the cell's charge, and a point charge's Sommerfeld factor at HSE06's harmonic mean mass. That analysis is by our own code. There is no spin–orbit coupling, dispersion term, vibrational entropy or narrowing of the gap by vibrations.", "lab_check": {"result": "This kind missed most of the marks that were set before it was compared with measurements. Only its levels passed. The figures are HSE06's, mostly for Si, Ge and GaN, and no gate oxide or silicon nitride was checked.", "levels": "Passed in HSE06 and DD-r²SCAN, and missed in the other two. 55 of 57 were found, and missed by 0.13 eV on average (10% of the gap), and by up to 0.67. DD-r²SCAN's missed by 0.13, HISS's by 0.18 and r²SCAN's by 0.28. Differences within a host missed by 0.14 eV, which is 90% of their mean size, though those over 0.2 eV had the right sign in 93% of pairs. The only three in oxides (Ga₂O₃ and ZnO) were all about 0.4 eV too shallow (34 to 71% of their depth). HSE06's gaps of GaN and AlN are 8% too narrow, and the other hybrids' 5 to 16% too wide. Oxides' gaps may be further off.", "relaxation_energies": "Missed. 20 were too large by 0.17 eV on average (53% of the measured mean), as an offset and not a factor, and the other hybrids' were larger still. In GaN about 0.07 eV of that comes from how the measured ones are defined. Changes within a host were good to 28%, and those over 0.1 eV had the right sign in 96% of pairs. Ten phonon energies were 37% too low, largely as they leave out the ions beyond the cell.", "light": "Missed. All 16 energies were too low, by 0.45 eV on average (17%; DD-r²SCAN's missed by 12% and HISS's by 11%) and by up to 1.3 in ZnO, though changes over 0.2 eV within a host all had the right sign. Ten widths in GaN were within 11% on average, but their order was unreliable.", "cross_sections": "Missed badly. 30 of 44 got a value. The 16 that release under three times their relaxation energy were off by a median factor of 10, and by up to 10⁵. The other 14 were off by a median factor of about 6,000, and by up to 10¹⁰ or more, nearly all too low, as were all 7 at attractive centres.", "barriers": "Missed. The cross-sections' own had a value for only 11, which missed by 0.02 eV on average, or as much as their size. Of the 16 classical barriers on the curves, 8 were under 0.1 eV, and the rest were 0.12 to 2.3 eV. So a high barrier or a small cross-section here doesn't show that the real capture is slow."}, "known_error": "A random sample, of 69 levels of 25 defects, was repeated in HSE06 in a cell about twice as large, at one k-point. In gaps over 2 eV the levels moved by 0.3% of the gap on average, the relaxation energies by 1.5% of their mean and the barriers by 5% of theirs. In narrower gaps those were 1.3%, 7% and 27%, the last mostly in a few cases. Cross-sections typically moved under twofold, but at worst by over 10⁵ (in Ge). By the later, fuller set of those repeats, about one in nine distances between the minima, and one in seven Huang–Rhys factors, moved by 10% or more. Searching 26 crossings in all coordinates changed their barriers by about 20% of their mean, and lowered 5 by over 0.1 eV. In a small cell, VASP's HSE06 repeated 172 sums of the two relaxation energies to 0.3% of their mean in the wider gaps, and to 0.5% in the narrower. In one more it ended in another electronic state, and was 55% higher. A barrier that rests on an extended curve is rough. Searching 61 defects again, with three times the random moves, found a lower state at 7 of their 183 stable charges (4%).", "definitions": "Q is the mass-weighted distance along the straight line from the higher charge's minimum (x = 0) to the lower's (x = 1). A charge's relaxation energy is its energy at the other's structure above its own minimum. Its phonon energy is from the cell's curvature along Q about that minimum, and its Huang–Rhys factor counts the phonons in its relaxation. A barrier on the curves is the least classical energy at which the two states meet, with the carrier at its band's edge. Tunnelling or a crossing off the line can make a real activation energy far lower, and a repulsive centre's field adds to it. Marcus's is (released − λ)²/4λ, for the mean relaxation energy λ, where the two are within twofold. A capture is inverted if it releases more than the final charge's relaxation energy. Light's energies are vertical ones, between the level and that band's edge. They're given where they lie in the gap and both charges keep the carrier on the defect, and don't show that it glows. A width is at half height, for a Gaussian. It takes one vibration along the line for all those in the cell, and so is narrower than they would give wherever soft and stiff ones both take part. A cross-section is for direct capture by many phonons alone, into one final structure, and is the coefficient over √(3kT/m), with the density-of-states mass. It leaves out capture through excited or hydrogen-like states, other vibrations, Auger capture and light, so a real one can be far larger. The carrier is taken to be in its band, though many oxides trap holes by themselves. A host's atom between the sites, with an empty site beside it, has sometimes just swung aside by about 1 Å, with its bonds whole. A small v is a vacancy.", "notes_with_values_in_HSE06_unless_they_name_another_method": ["Some of these results are doubtful; see the notes after them."], "band_gap_eV": {"HSE06": 5.59, "DD-r²SCAN": 6.65, "HISS": 6.62, "r²SCAN": 4.91}, "level_above_valence_band_eV": {"HSE06": 1.92, "DD-r²SCAN": 2.46, "HISS": 2.37, "r²SCAN": 1.5}, "distance_between_the_minima_u½Å": {"HSE06": 1.1, "DD-r²SCAN": 1.16, "HISS": 1.2, "r²SCAN": 0.93}, "longest_move_of_an_atom_Å": {"HSE06": 0.1, "DD-r²SCAN": 0.1, "HISS": 0.1, "r²SCAN": 0.09}, "part_of_each_relaxation_energy_from_ions_beyond_the_cell_eV": 0.2, "states": [{"charge": -1, "net_spin_μB": 1, "structure_in_HSE06": "One Ca lies on a 4-fold site of Al, with 4 N at 2.18 to 2.23 Å. One Zn lies on a 4-fold site of Al, with 4 N at 1.99 to 2.02 Å. Those two atoms are 3.08 Å apart.", "relaxation_energy_eV": {"HSE06": 0.62, "DD-r²SCAN": 0.7, "HISS": 0.76, "r²SCAN": 0.5}, "phonon_energy_meV": {"HSE06": 54, "DD-r²SCAN": 56, "HISS": 57, "r²SCAN": 55}, "Huang_Rhys_factor": {"HSE06": 9.4, "DD-r²SCAN": 11.0, "HISS": 12.0, "r²SCAN": 7.1}}, {"charge": -2, "net_spin_μB": 0, "structure_in_HSE06": "One Ca lies on a 4-fold site of Al, with 4 N at 2.20 to 2.21 Å. One Zn lies on a 4-fold site of Al, with 4 N at 1.97 to 2.04 Å. Those two atoms are 3.08 Å apart.", "relaxation_energy_eV": {"HSE06": 0.69, "DD-r²SCAN": 0.77, "HISS": 0.81, "r²SCAN": 0.58}, "phonon_energy_meV": {"HSE06": 59, "DD-r²SCAN": 60, "HISS": 61, "r²SCAN": 61}, "Huang_Rhys_factor": {"HSE06": 10.0, "DD-r²SCAN": 11.0, "HISS": 12.0, "r²SCAN": 8.0}}], "electron_capture": {"reaction": "Ca_Al–Zn_Al(-1) + e⁻ → Ca_Al–Zn_Al(-2)", "centre": "repulsive", "energy_released_eV": {"HSE06": 3.68, "DD-r²SCAN": 4.18, "HISS": 4.24, "r²SCAN": 3.4}, "barrier_on_the_curves_eV": {"HSE06": "over 2.5", "DD-r²SCAN": "over 2.5", "HISS": "over 2.5", "r²SCAN": "over 2.5"}, "Marcus's_barrier_eV": {"HSE06": "over 2.5", "DD-r²SCAN": "over 2.5", "HISS": "over 2.5", "r²SCAN": "over 2.5"}, "emitted_light_eV": {"HSE06": 2.98, "DD-r²SCAN": 3.42, "HISS": 3.43, "r²SCAN": 2.82}, "its_width_at_0_K_eV": {"HSE06": 0.54, "DD-r²SCAN": 0.56, "HISS": 0.57, "r²SCAN": 0.51}, "absorbed_light_that_frees_the_carrier_eV": {"HSE06": 4.29, "DD-r²SCAN": 4.88, "HISS": 5.0, "r²SCAN": 3.9}, "doubts_on_the_cross_section": "In HSE06 the capture releases over three times its relaxation energy, where one vibration gives far too little, and other routes usually take over.", "direct_multiphonon_cross_section_at_300_K_cm²": {"HSE06": "under 1e-24", "DD-r²SCAN": "under 1e-24", "HISS": "under 1e-24", "r²SCAN": "under 1e-24"}, "in_HSE06": {"coupling_eV_per_u½Å": 0.0031, "coupling_taken_at": "Ca_Al–Zn_Al(-2)", "Sommerfeld_factor_at_300_K": 0.0077}}, "hole_capture": {"reaction": "Ca_Al–Zn_Al(-2) + h⁺ → Ca_Al–Zn_Al(-1)", "centre": "attractive", "energy_released_eV": {"HSE06": 1.92, "DD-r²SCAN": 2.46, "HISS": 2.37, "r²SCAN": 1.5}, "barrier_rests_on_an_extended_curve_in": "HSE06, DD-r²SCAN, HISS and r²SCAN", "Marcus's_barrier_eV": {"HSE06": 0.61, "DD-r²SCAN": 1.02, "HISS": 0.8, "r²SCAN": 0.43}, "emitted_light_eV": {"HSE06": 1.3, "DD-r²SCAN": 1.76, "HISS": 1.61, "r²SCAN": 1.01}, "its_width_at_0_K_eV": {"HSE06": 0.48, "DD-r²SCAN": 0.51, "HISS": 0.53, "r²SCAN": 0.44}, "absorbed_light_that_frees_the_carrier_eV": {"HSE06": 2.61, "DD-r²SCAN": 3.23, "HISS": 3.18, "r²SCAN": 2.08}, "doubts_on_the_cross_section": "In HSE06 the capture releases over three times its relaxation energy, where one vibration gives far too little, and other routes usually take over. An attractive centre often captures much faster through its hydrogen-like states.", "direct_multiphonon_cross_section_at_300_K_cm²": {"HSE06": 3.1e-17, "DD-r²SCAN": 4.2e-20, "HISS": 1.3e-18, "r²SCAN": 6.1e-16}, "its_range_among_the_hybrids_in_decades": 2.9, "in_HSE06": {"coupling_eV_per_u½Å": 0.17, "coupling_taken_at": "Ca_Al–Zn_Al(-1)", "Sommerfeld_factor_at_300_K": 32.0, "coefficient_at_300_K_cm³_per_s": 2.8e-10, "cross_section_cm²": {"150 K": 4e-17, "450 K": 4.4e-17}, "its_activation_energy_near_300_K_eV": 0.01}}, "agreement_between_methods": {"the_level_lies": {"in the gap's lower half": "HSE06, DD-r²SCAN, HISS and r²SCAN"}, "the_lower_barrier_on_the_curves_is": {"the hole's": "HSE06, DD-r²SCAN, HISS and r²SCAN"}, "the_electron's_capture_is": {"inverted": "HSE06, DD-r²SCAN, HISS and r²SCAN"}, "the_hole's_capture_is": {"inverted": "HSE06, DD-r²SCAN, HISS and r²SCAN"}, "range_of_λ_among_the_hybrids_as_percent_of_its_mean": 18}, "atoms_in_HSE06": {"orbital_that_takes_the_carrier": "By Löwdin's projections at x = 0.5 and one k-point, which can make like atoms differ, it has 59% on N4 (mostly p) and 13% on N3 (mostly p), and 3% on the half of the atoms that is furthest from the defect.", "bonds_and_near_distances_that_change_most_Å_from_-1_to_-2": ["Al2–N4 1.871 → 1.796", "N4–Al3 1.870 → 1.796", "Al1–N9 1.904 → 1.968", "N4–Zn1 2.016 → 1.973", "N2–Zn1 1.993 → 2.026", "N8–Al2 1.878 → 1.911"], "columns": "atom | place at x = 0, in Å from the defect's middle | move to x = 1, in Å | moments at x = 0 and 1, in μB | Bader charges likewise", "nearest_atoms": ["Ca1 | -0.79 -0.46 -1.24 | -0.01 -0.01 -0.02 | 0.06 0.00 | 1.44 1.43", "Zn1 | 0.79 0.46 1.24 | -0.06 -0.03 0.00 | 0.03 0.00 | 1.10 1.09", "N1 | 2.36 -0.55 0.55 | 0.01 0.00 0.01 | 0.00 0.00 | -2.31 -2.33", "N2 | 0.71 2.33 0.55 | 0.00 0.01 0.00 | 0.00 0.00 | -2.31 -2.33", "N3 | 0.70 0.41 3.25 | 0.03 0.02 0.03 | 0.09 0.00 | -2.26 -2.34", "N4 | -0.94 -0.54 0.99 | -0.01 -0.01 -0.05 | 0.61 0.00 | -1.71 -2.23", "N5 | 0.97 0.57 -1.99 | 0.01 0.01 -0.01 | 0.01 0.00 | -2.39 -2.40", "N6 | -2.61 0.54 -1.96 | -0.02 0.01 -0.01 | 0.00 0.00 | -2.39 -2.40", "N7 | -0.84 -2.54 -1.96 | 0.00 -0.02 -0.01 | 0.00 0.00 | -2.40 -2.40", "Al1 | -0.86 -0.49 3.70 | 0.01 0.00 -0.10 | 0.01 0.00 | 2.49 2.49", "Al2 | -0.85 -2.39 1.27 | 0.00 0.08 -0.01 | 0.02 0.00 | 2.48 2.48", "Al3 | -2.49 0.46 1.27 | 0.06 -0.04 -0.01 | 0.02 0.00 | 2.48 2.48", "N8 | 0.71 -3.19 0.60 | 0.00 0.00 0.01 | 0.00 0.00 | -2.49 -2.49", "N9 | -0.86 -0.50 5.60 | 0.00 0.00 -0.03 | 0.00 0.00 | -2.48 -2.48"]}, "curves_in_HSE06": {"columns": "x | Q in u½Å | the cell's energy in eV above its own minimum, of Ca_Al–Zn_Al(-1) | of Ca_Al–Zn_Al(-2). Brackets mark a point that the curve leaves out, as one charge's electrons are changing their state there or before it, and a dash one that wasn't obtained.", "points": ["-2.47 | -2.72 | 2.596 | 5.449", "-1.80 | -1.99 | 1.397 | 3.643", "-1.18 | -1.30 | 0.599 | 2.247", "-0.57 | -0.63 | 0.141 | 1.195", "0.00 | 0.00 | 0.000 | 0.493", "0.25 | 0.28 | 0.027 | 0.280", "0.50 | 0.55 | 0.106 | 0.126", "0.75 | 0.83 | 0.237 | 0.032", "1.00 | 1.10 | 0.416 | 0.000", "1.53 | 1.68 | 0.929 | 0.145", "2.07 | 2.28 | (1.579) | 0.607", "2.61 | 2.88 | – | 1.408", "3.17 | 3.49 | – | 2.609"]}, "host_crystal": {"primitive_cell_Å": ["3.1071 0.0000 0.0000", "-1.5536 2.6908 0.0000", "0.0000 0.0000 4.9789"], "supercell_matrix": [[-4, 0, 0], [1, -2, 2], [2, 5, 0]], "nearest_image_Å": 12.4, "means_over_directions_in_r²SCAN": {"optical_permittivity": 4.24, "static_permittivity": 8.23, "mean_longitudinal_optical_phonon_meV": 113}, "masses_of_one_band_and_valley_in_HSE06": {"electron": {"density_of_states": 0.3, "harmonic_mean": 0.3}, "hole": {"density_of_states": 1.6, "harmonic_mean": 0.64}}}, "notes_on_the_results": {"notes_with_values_in_HSE06_unless_they_name_another_method": ["This Ca_Al–Zn_Al(-1) lies 0.05 eV above the lowest that was found at that charge. The level between the two charges' lowest states is at 1.96 eV from the valence band's edge.", "In the search for starts this pair at -2 lay above its separated parts at every Fermi level, so there it isn't bound, and would last only while they can't move.", "When the lowest Ca_Al–Zn_Al(-1) was given an electron, it relaxed to a state 0.06 eV above the lowest Ca_Al–Zn_Al(-2)."]}, "run_times": ["HSE06 relaxation and search for lower electronic states in our DFT code, 4 runs (160 atoms): 17 to 24 s each on one H100.", "HSE06 in our DFT code: both charges' relaxations, the points of both curves, and the searches for lower electronic states (160 atoms): 129 s on one H100.", "HSE06 relaxation of the perfect supercell, and band edges in the primitive cell, in our DFT code (160 atoms): 16 s on one H200.", "HSE06 electron–phonon couplings with the band edges in our DFT code (160 atoms): 88 s on one H100.", "DD-r²SCAN in our DFT code: both charges' relaxations, the points of both curves, and the searches for lower electronic states (160 atoms): 162 s on one H100.", "DD-r²SCAN relaxation of the perfect supercell, and band edges in the primitive cell, in our DFT code (160 atoms): 17 s on one H200.", "HISS in our DFT code: both charges' relaxations, the points of both curves, and the searches for lower electronic states (160 atoms): 217 s on one H100.", "HISS relaxation of the perfect supercell, and band edges in the primitive cell, in our DFT code (160 atoms): 34 s on one H200.", "r²SCAN in our DFT code: both charges' relaxations, the points of both curves, and the searches for lower electronic states (160 atoms): 652 s on 32 vCPUs (AMD EPYC 9755).", "r²SCAN relaxation of the perfect supercell, and band edges in the primitive cell, in our DFT code (160 atoms): 12 s on one H200."]}